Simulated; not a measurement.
{"material": "amorphous Ta₀.₇Dy₀.₃O₂.₂ on 4H-SiC", "family": "amorphous insulators on GaN and silicon carbide", "design": {"channel": "4H-SiC", "host": "Ta", "guest": "Dy", "share": 0.3, "nitrogen": 0}, "what": "one cell of amorphous Ta₀.₇Dy₀.₃O₂.₂", "formula": "Dy9Ta21O66", "method": "Quenched from the melt with the learned potential PET-MAD, which also gave the vibrations, and relaxed with its cell in r²SCAN (our DFT code). The gap with vibrations is from one snapshot, so its difference from the gap at rest is noisy. A gap is at Γ. It passes over one filled level for every 20 anions, and up to as many empty ones that are spread over fewer than ten atoms. The optical permittivity is from r²SCAN in VASP.", "check_against_measurements": {"summary": "Barriers for holes were compared with 18 photoemission values from three groups, mostly of simple oxides on GaN. A change of insulator within one group's values was 0.63 eV off, against 1.03 eV for predicting no change, but among the metal oxides alone it was hardly better than predicting no change. Barriers for electrons failed the same check (1.6 eV off, no better than no change), and oxynitrides, the interface's own dipole and the other properties are unchecked.", "properties": {"barrier for holes": {"bar": "missed, with an error in a change of 0.63 eV, where 0.5 was allowed and predicting no change gives 1.03", "least_change_taken_as_resolved": "0.65 eV"}}, "failed": {"barrier for electrons": "an error in a change of 1.63 eV, against a bar of 0.50 and 1.60 for predicting no change"}}, "known_limit": "Against 12 measured cases on GaN and SiC, ten of this method's conduction edges were within about 0.8 eV, as often high as low. MgO's was about 3 eV too low, and that of an oxide of Al and Ti 1.5 eV too high. So a change in the barrier for electrons between insulators was no better than predicting none. Where our DFT code holds a lanthanide's 4f shell in the core, it uses pslibrary's PAW files with an added f projector. That projector was set by agreement with VASP, so a repeat in VASP isn't wholly independent.", "caveats": ["The learned potential treated Dy as Y. DFT has Dy with its 4f shell in the core, so the edges leave out any 4f levels.", "By our own rule, a cell is partly crystallised if its cations' strongest Bragg peak is over half a perfect crystal's. Glassy ones have 0.15 to 0.4 of it, and some lie between.", "The hybrid's gaps of these glasses can miss those of real films by about 2 eV either way. Silica's is 9.9 eV against a measured 8.9 (Afanas'ev and Stesmans, 2000), and MgO's barriers on GaN are 2.3 eV for holes and 0.1 for electrons, against a measured 1.2 and 2.8 (Supardan and colleagues, 2019)."], "quench_ps": 13.8, "partly_crystallised": false, "density_g_cm3": 7.031, "optical_permittivity_zz": 3.59, "gap_ev": {"r2scan": 4.122, "hse06": 5.198, "dielectric_dependent_pbe0": 6.235, "dielectric_dependent_pbe0_with_vibrations": 5.959}, "cations": {"Dy": {"anions_around": 6.778, "median_bond_angstrom": 2.297}, "Ta": {"anions_around": 5.333, "median_bond_angstrom": 1.941}}, "largest_force_left_ev_angstrom": 0.033, "structure_from_learned_potential": {"lattice_angstrom": [[11.447, 0.0, 0.0], [0.0, 11.447, 0.0], [0.0, 0.0, 11.447]], "sites_fractional": [["Ta", 0.1805, 0.9588, 0.886], ["Dy", 0.6597, 0.1256, 0.8584], ["O", 0.7216, 0.1071, 0.3525], ["Dy", 0.3263, 0.9241, 0.5468], ["O", 0.6187, 0.3169, 0.8612], ["O", 0.6401, 0.2456, 0.5002], ["O", 0.492, 0.9207, 0.6523], ["Ta", 0.9545, 0.5232, 0.6775], ["O", 0.823, 0.6009, 0.2791], ["O", 0.259, 0.7711, 0.4357], ["O", 0.4096, 0.6206, 0.34], ["O", 0.0903, 0.5767, 0.0119], ["Ta", 0.7675, 0.3793, 0.5428], ["O", 0.9986, 0.6643, 0.5921], ["O", 0.3362, 0.1137, 0.5149], ["O", 0.7515, 0.9469, 0.1197], ["O", 0.1062, 0.1921, 0.6006], ["O", 0.2184, 0.1296, 0.8314], ["O", 0.7908, 0.8496, 0.3248], ["O", 0.0957, 0.8208, 0.9364], ["Dy", 0.2351, 0.3382, 0.5727], ["O", 0.3421, 0.1971, 0.029], ["Ta", 0.7444, 0.4716, 0.2169], ["O", 0.8936, 0.7099, 0.0839], ["Ta", 0.3439, 0.2232, 0.8458], ["O", 0.1333, 0.9549, 0.5071], ["Ta", 0.1938, 0.2003, 0.089], ["O", 0.2123, 0.3736, 0.1299], ["O", 0.2928, 0.6088, 0.8803], ["O", 0.2324, 0.6883, 0.6499], ["Dy", 0.1354, 0.8847, 0.3013], ["Ta", 0.1496, 0.6633, 0.5003], ["Ta", 0.4484, 0.9234, 0.8131], ["Ta", 0.9824, 0.7002, 0.9551], ["O", 0.2726, 0.7851, 0.1921], ["O", 0.6182, 0.9275, 0.8565], ["O", 0.4792, 0.8529, 0.4353], ["Ta", 0.6349, 0.4565, 0.7852], ["O", 0.3377, 0.9022, 0.9501], ["O", 0.6887, 0.7685, 0.6866], ["O", 0.9805, 0.9692, 0.253], ["Ta", 0.3719, 0.6183, 0.7183], ["Ta", 0.7515, 0.1026, 0.5299], ["Ta", 0.596, 0.2669, 0.3374], ["O", 0.6213, 0.4443, 0.6163], ["O", 0.8681, 0.5096, 0.5171], ["O", 0.4642, 0.0978, 0.8458], ["Ta", 0.3942, 0.7816, 0.3036], ["O", 0.6886, 0.9478, 0.5228], ["O", 0.8491, 0.7918, 0.8786], ["O", 0.0459, 0.7319, 0.3842], ["O", 0.5118, 0.7902, 0.1927], ["O", 0.4824, 0.3876, 0.3504], ["Ta", 0.8216, 0.9993, 0.2517], ["Ta", 0.0508, 0.0451, 0.6121], ["O", 0.2654, 0.3692, 0.8977], ["O", 0.7013, 0.4257, 0.3857], ["O", 0.8785, 0.1631, 0.1917], ["O", 0.0858, 0.4403, 0.66], ["O", 0.7083, 0.5905, 0.8463], ["O", 0.3636, 0.4976, 0.6062], ["Dy", 0.8604, 0.6998, 0.432], ["O", 0.1958, 0.1386, 0.2385], ["Ta", 0.8912, 0.2571, 0.066], ["Ta", 0.325, 0.1359, 0.3571], ["O", 0.047, 0.2557, 0.02], ["O", 0.4767, 0.6895, 0.6062], ["O", 0.3435, 0.5579, 0.1021], ["O", 0.3635, 0.2785, 0.6983], ["O", 0.0591, 0.9816, 0.7644], ["O", 0.3124, 0.9661, 0.3364], ["O", 0.1497, 0.0445, 0.0225], ["O", 0.6599, 0.6865, 0.4634], ["O", 0.8587, 0.2495, 0.5213], ["O", 0.8106, 0.1852, 0.9511], ["Ta", 0.234, 0.4982, 0.9954], ["Dy", 0.7132, 0.7532, 0.1659], ["Dy", 0.5219, 0.5422, 0.4781], ["O", 0.6341, 0.5592, 0.152], ["O", 0.672, 0.307, 0.2001], ["O", 0.7135, 0.1286, 0.6835], ["O", 0.9575, 0.5915, 0.8251], ["O", 0.9024, 0.0288, 0.5455], ["O", 0.4861, 0.5142, 0.8017], ["O", 0.6138, 0.7419, 0.9977], ["Ta", 0.5985, 0.8136, 0.5531], ["Dy", 0.4158, 0.7282, 0.0237], ["O", 0.189, 0.5217, 0.4346], ["Dy", 0.3075, 0.4588, 0.2813], ["O", 0.2878, 0.9343, 0.7425], ["Ta", 0.6934, 0.7632, 0.8544], ["O", 0.8522, 0.4162, 0.1004], ["O", 0.8184, 0.4153, 0.7086], ["O", 0.2715, 0.2953, 0.3852], ["O", 0.4614, 0.7537, 0.823], ["O", 0.4768, 0.1575, 0.2978]]}, "structure_after_r2scan": {"lattice_angstrom": [[11.521, 0.149, 0.11], [0.149, 11.173, 0.048], [0.11, 0.048, 11.595]], "sites_fractional": [["Ta", 0.1788, 0.9603, 0.8862], ["Dy", 0.6666, 0.1199, 0.8643], ["O", 0.7255, 0.1088, 0.3552], ["Dy", 0.325, 0.9174, 0.5497], ["O", 0.6189, 0.3134, 0.8627], ["O", 0.639, 0.2431, 0.5062], ["O", 0.4911, 0.9259, 0.6509], ["Ta", 0.9548, 0.5247, 0.6749], ["O", 0.8218, 0.5989, 0.2756], ["O", 0.2597, 0.7674, 0.4357], ["O", 0.4156, 0.6218, 0.3381], ["O", 0.09, 0.5781, 0.0108], ["Ta", 0.7685, 0.3823, 0.5408], ["O", 0.9947, 0.6693, 0.5918], ["O", 0.3262, 0.1136, 0.5124], ["O", 0.7516, 0.9541, 0.1178], ["O", 0.1019, 0.1948, 0.5976], ["O", 0.2169, 0.1343, 0.8377], ["O", 0.7864, 0.85, 0.3195], ["O", 0.0914, 0.8211, 0.9322], ["Dy", 0.2372, 0.3324, 0.5678], ["O", 0.3401, 0.1909, 0.0287], ["Ta", 0.7395, 0.4708, 0.2164], ["O", 0.8883, 0.7115, 0.077], ["Ta", 0.3442, 0.2241, 0.8452], ["O", 0.134, 0.9521, 0.5095], ["Ta", 0.1939, 0.1977, 0.0907], ["O", 0.2187, 0.3753, 0.1302], ["O", 0.2942, 0.6158, 0.8824], ["O", 0.2287, 0.6933, 0.6506], ["Dy", 0.1373, 0.8862, 0.3047], ["Ta", 0.1496, 0.6638, 0.5035], ["Ta", 0.4478, 0.9258, 0.8099], ["Ta", 0.9785, 0.7007, 0.9497], ["O", 0.2757, 0.7875, 0.1946], ["O", 0.6176, 0.9259, 0.8525], ["O", 0.4805, 0.85, 0.4377], ["Ta", 0.6385, 0.4536, 0.784], ["O", 0.335, 0.9049, 0.948], ["O", 0.6814, 0.7571, 0.6883], ["O", 0.9791, 0.9677, 0.254], ["Ta", 0.368, 0.6187, 0.721], ["Ta", 0.7511, 0.0992, 0.5356], ["Ta", 0.598, 0.262, 0.3438], ["O", 0.6224, 0.4446, 0.6162], ["O", 0.8724, 0.5094, 0.5137], ["O", 0.4687, 0.1, 0.8479], ["Ta", 0.3975, 0.7878, 0.3026], ["O", 0.6917, 0.9414, 0.522], ["O", 0.8462, 0.7915, 0.8697], ["O", 0.0476, 0.7321, 0.3855], ["O", 0.5129, 0.8002, 0.191], ["O", 0.4807, 0.3853, 0.3617], ["Ta", 0.8217, 0.0028, 0.2481], ["Ta", 0.0486, 0.0453, 0.613], ["O", 0.2741, 0.3756, 0.8978], ["O", 0.7025, 0.4223, 0.3859], ["O", 0.8771, 0.1671, 0.1832], ["O", 0.0891, 0.443, 0.6539], ["O", 0.7085, 0.5825, 0.855], ["O", 0.3605, 0.4958, 0.6113], ["Dy", 0.8608, 0.6992, 0.4257], ["O", 0.1981, 0.1325, 0.2394], ["Ta", 0.8942, 0.2601, 0.0563], ["Ta", 0.3258, 0.1349, 0.3556], ["O", 0.0523, 0.2662, 0.0214], ["O", 0.4692, 0.6929, 0.6084], ["O", 0.3452, 0.5625, 0.1017], ["O", 0.3601, 0.2713, 0.696], ["O", 0.0604, 0.9867, 0.7649], ["O", 0.3166, 0.9608, 0.3388], ["O", 0.144, 0.0434, 0.0241], ["O", 0.6605, 0.6796, 0.4676], ["O", 0.8572, 0.2453, 0.5213], ["O", 0.8218, 0.1858, 0.9408], ["Ta", 0.2365, 0.502, 0.9992], ["Dy", 0.712, 0.7572, 0.1637], ["Dy", 0.5157, 0.5408, 0.4827], ["O", 0.6281, 0.5652, 0.1596], ["O", 0.6658, 0.3069, 0.2043], ["O", 0.7148, 0.1215, 0.6883], ["O", 0.9592, 0.5866, 0.8235], ["O", 0.9018, 0.0217, 0.5513], ["O", 0.4889, 0.5146, 0.7967], ["O", 0.614, 0.7442, 0.9984], ["Ta", 0.5978, 0.8102, 0.5551], ["Dy", 0.4181, 0.733, 0.0258], ["O", 0.1961, 0.5213, 0.4362], ["Dy", 0.3131, 0.4632, 0.2802], ["O", 0.2886, 0.9357, 0.7431], ["Ta", 0.6913, 0.7595, 0.8537], ["O", 0.8418, 0.4189, 0.0925], ["O", 0.8176, 0.4171, 0.705], ["O", 0.2706, 0.2966, 0.3786], ["O", 0.4654, 0.7543, 0.8259], ["O", 0.4802, 0.1526, 0.3042]]}, "run_times": ["r²SCAN and HSE06 on the channel's crystal in our DFT code (8 atoms): 8 s on 16 vCPUs (Intel Xeon).", "melt, quench and vibrations of the glass with PET-MAD, 6 runs (96 atoms): 2,187 to 2,338 s each on 4 vCPUs (AMD EPYC).", "r²SCAN relaxation of the glass in our DFT code, 6 runs (96 atoms): 128 to 1,449 s each on 16 vCPUs (AMD EPYC, Intel Xeon).", "levels of the glass in our DFT code, once with HSE06 and twice with dielectric-dependent PBE0, 6 runs (96 atoms): 197 to 603 s each on 16 vCPUs (AMD EPYC, Intel Xeon).", "melt and quench of the insulator on the channel with PET-MAD, 10 runs (276 atoms): 785 to 4,200 s each on 16 vCPUs (AMD EPYC, Intel Xeon).", "r²SCAN relaxation of the stack in our DFT code, 10 runs (372 atoms): 225 to 740 s each on 16 vCPUs (Intel Xeon)."]}